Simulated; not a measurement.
{"formula": "Sr2InGa", "space_group": "P4/mmm", "property": "relaxed structure and formation energy", "method": {"name": "r²SCAN", "program": "dft", "known_error": "On alloys and other crystals with few anions or none in our tests, it missed measured formation enthalpies by 0.05 eV per atom and volumes by 1.5% on average. Its competing phases and elements may have used any of our builds. Put on one zero, their energies agreed within 0.13 meV per atom in nine of ten, but about one magnetic run in fifty ended in another state."}, "notes": ["A learned potential took the relaxation's first steps, and DFT finished it. No distortion of lower symmetry was looked for, except any that an order of spins or orbitals brings, so the crystal may be unstable against one.", "The hull is built from a list of measured and predicted phases of these elements, in the same method. Most of those were relaxed by a learned potential and then loosely by DFT, which in a few left the potential's cell as it was.", "The formation energy is relative to fcc Sr (ferromagnetic in r²SCAN, unlike the real metal; the moments lower that metal by about 8 meV per Sr atom), tetragonal In and α-Ga.", "Our list of phases has no other structure of this formula, so none was compared."], "caution": "Some of these results are doubtful; see the notes after them.", "structure": {"cell": {"a": 5.64, "c": 3.992}, "sites": [["Sr", "2e", 0, 0.5, 0.5], ["In", "1a", 0, 0, 0], ["Ga", "1c", 0.5, 0.5, 0]], "relaxed_in": "r²SCAN", "before_relaxation": {"source": "a calculated one from the Alexandria database", "space_group": "P4/mmm", "cell": {"a": 5.605, "c": 4.056}, "sites": [["Sr", "2e", 0, 0.5, 0.5], ["In", "1a", 0, 0, 0], ["Ga", "1c", 0.5, 0.5, 0]]}}, "values": {"formation_energy_eV_per_atom": -0.455, "energy_above_hull_meV_per_atom": 78, "cohesive_energy_eV_per_atom": 2.66, "band_gap_eV": 0.0, "states_at_fermi_level_per_eV_per_atom": 0.22, "unenhanced_sommerfeld_coefficient_mJ_per_K2_per_mol_of_atoms": 0.51, "density_g_per_cm3": 4.7, "volume_Å3_per_atom": 31.75, "magnetic_order": "antiferromagnetic", "kind_of_order_is_decided_in_this_method": true, "net_moment_μB_per_formula_unit": 0.0, "dimensions_of_bonding": 3, "is_polar": false, "nearest_neighbours_Å": {"Sr–Ga": 3.45, "Sr–In": 3.45}, "neighbours": {"Sr": "4 In at 3.45 Å, 4 Ga at 3.45 Å and 6 Sr at 3.99 Å", "In": "8 Sr at 3.45 Å [cube]", "Ga": "8 Sr at 3.45 Å [cube]"}, "shortest_distances_of_other_pairs_Å": {"In–Ga": 3.99, "In–In": 3.99, "Ga–Ga": 3.99}, "lowest_mixture_of_other_formulas": [{"formula": "SrIn", "space_group": "Fdd2", "share_of_atoms": 0.5, "formation_energy_eV_per_atom": -0.564, "structure_is_from": "the Materials Project"}, {"formula": "Sr8Ga7", "space_group": "P2_13", "share_of_atoms": 0.417, "formation_energy_eV_per_atom": -0.481, "structure_is_from": "the Materials Project"}, {"formula": "SrGa2", "space_group": "P6/mmm", "share_of_atoms": 0.083, "formation_energy_eV_per_atom": -0.602, "structure_is_from": "the Materials Project"}], "energy_above_that_mixture_meV_per_atom": 78}, "notes_on_the_results": {"notes": ["The states at the Fermi level are averaged over about 0.1 eV. Its bands overlap so little that this average may be what gives it most of them, so they and the Sommerfeld coefficient are only rough.", "Only some starts reach its moments, and DFT often gives such a metal moments that the real one lacks, so this one's may not be real.", "It has no gap, as the valence and conduction bands overlap, by at least 0.12 eV."]}, "run_times": {"relaxation_and_ground_state": ["The learned potential PET-MAD, first guess at the structure, which DFT may not use (4 atoms): 12 s on 4 vCPUs (AMD EPYC).", "r²SCAN single point, 12 runs: from 4 s (4 atoms, 72 k-points, spin-polarised) to 21 s (4 atoms, 250 k-points, spin-polarised, light settings) on 4 vCPUs, summing to 2.1 min.", "r²SCAN single point (8 atoms, 864 k-points, spin-polarised): 24 s on 16 vCPUs (Intel Xeon).", "r²SCAN relaxation (4 atoms, 300 k-points, 4 steps): 13 s on 4 vCPUs (Intel Xeon).", "r²SCAN relaxation, 3 runs: from 13 s (4 atoms, 1,764 k-points, 4 steps) to 21 s (4 atoms, 1,728 k-points, 5 steps) on 16 vCPUs, summing to 47 s.", "r²SCAN single point with band energies, 3 runs (8 atoms, 864 k-points, spin-polarised): from 25 s (bands at 290 k-points) to 39 s (bands at 33 k-points) on 16 vCPUs (Intel Xeon), summing to 94 s.", "Together these used 54 vCPU-minutes."]}}